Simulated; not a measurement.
{"formula": "Li2TlInCl6", "space_group": "R-3", "property": "Bader charges", "method": {"name": "r²SCAN+rVV10, with Bader's analysis of the density", "program": "our DFT code", "known_error": "In our tests on over 100 crystals, our DFT code's and VASP's mean charges of an element differed by 0.01 e in the median, and by about 0.3 e at most, in perchlorates, where our DFT code's match a calculation with all the electrons."}, "notes": ["A Bader charge is not an oxidation state: in a salt it's usually smaller, and in an alloy it also counts how the atoms share the space.", "Our own script averages the atoms' charges, and gives any maximum of the density on a bond between two like atoms of a non-metal or metalloid to those atoms.", "The values leave out spin–orbit coupling.", "The remaining notes are on the crystal's structure and ground state.", "Without spin–orbit coupling, the gap in r²SCAN+rVV10 of a halide of Tl or Pb is typically about 10% too narrow."], "values": {"mean_charges_e": {"Li": 0.91, "Tl": 0.8, "In": 1.75, "Cl": -0.73}, "mean_basin_volumes_Å3": {"Li": 3.6, "Tl": 33.2, "In": 13.4, "Cl": 30.9}}, "structure": {"cell": {"a": 6.372, "c": 22.523}, "sites": [["Li", "6c", 0, 0, 0.1702], ["Tl", "3a", 0, 0, 0], ["In", "3b", 0, 0, 0.5], ["Cl", "18f", -0.0029, 0.327, 0.5626]], "relaxed_in": "r²SCAN+rVV10", "starting_structure": "a calculated one from the Alexandria database"}, "ground_state": {"method": "r²SCAN+rVV10", "program": "our DFT code", "energy_above_hull_meV_per_atom": 20, "magnetic_order": "none"}, "notes_on_the_results": {"notes": ["The basins leave out 9% of the cell, where the density is under 0.001 electrons per bohr³."]}, "run_times": {"this_property": ["Our DFT code, r²SCAN+rVV10 single point with Bader charges (10 atoms, 196 k-points): 32 s on 4 vCPUs (Intel Xeon)."]}}